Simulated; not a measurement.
{"formula": "KIrSi", "space_group": "P4/nmm", "property": "relaxed structure and formation energy", "method": {"name": "r²SCAN+rVV10", "program": "our DFT code", "known_error": "On compounds with a large volume per atom in our tests, it missed measured formation enthalpies by 0.06 eV per atom and volumes by 1.7% on average. Its competing phases and elements may have used any of our builds. Put on one zero, their energies agreed within 0.13 meV per atom in nine of ten, but about one magnetic run in fifty ended in another state."}, "notes": ["The values with spin–orbit coupling rest on a further run, with no atom moved. All the others leave it out. In our tests on six compounds, our DFT code and VASP differed by 0.01 eV per atom on average in the coupling's effect on the formation energy.", "The hull is built from a list of measured and predicted phases of these elements, in the same method. Most of those were relaxed by a learned potential and then loosely by DFT, which in a few left the potential's cell as it was.", "In our tests the cohesive energies of 22 transition metals missed by 0.4 eV per atom on average, and a compound carries its elements' errors in proportion.", "The states at the Fermi level are averaged over about 0.1 eV.", "The formation energy is relative to bcc K, fcc Ir and diamond Si.", "Our list of phases has no other structure of this formula, so none was compared."], "values": {"formation_energy_eV_per_atom": -0.477, "energy_above_hull_meV_per_atom": 4, "cohesive_energy_eV_per_atom": 4.92, "band_gap_eV": 0.0, "states_at_fermi_level_per_eV_per_atom": 0.13, "unenhanced_sommerfeld_coefficient_mJ_per_K2_per_mol_of_atoms": 0.31, "density_g_per_cm3": 6.23, "volume_Å3_per_atom": 23.05, "magnetic_order": "none", "formation_energy_with_spin_orbit_eV_per_atom": -0.453, "band_gap_with_spin_orbit_eV": 0.0, "states_at_fermi_level_with_spin_orbit_per_eV_per_atom": 0.15, "dimensions_of_bonding": 3, "is_polar": false, "nearest_neighbours_Å": {"Ir–Si": 2.38, "K–Si": 3.31}, "neighbours": {"K": "4 Si at 3.31 Å, 4 Ir at 3.46 Å and 8 K (4 at 3.90 and 4 at 4.11 Å) [1 more Si at 3.99 Å]", "Ir": "4 Si at 2.38 Å, 4 Ir at 2.91 Å and 4 K at 3.46 Å", "Si": "4 Ir at 2.38 Å and 4 K at 3.31 Å"}, "shortest_distances_of_other_pairs_Å": {"Si–Si": 3.77}, "lowest_mixture_of_other_formulas": [{"formula": "IrSi", "space_group": "Pnma", "share_of_atoms": 0.667, "formation_energy_eV_per_atom": -0.722, "structure_is_from": "the Materials Project"}, {"formula": "K", "share_of_atoms": 0.333}], "energy_above_that_mixture_meV_per_atom": 4}, "structure": {"origin_choice": 2, "cell": {"a": 4.114, "c": 8.171}, "sites": [["K", "2c", 0.25, 0.25, 0.3407], ["Ir", "2a", 0.75, 0.25, 0], ["Si", "2c", 0.25, 0.25, 0.8529]], "relaxed_in": "r²SCAN+rVV10", "before_relaxation": {"source": "a calculated one from the Alexandria database", "space_group": "P4/nmm", "origin_choice": 2, "cell": {"a": 4.141, "c": 9.013}, "sites": [["K", "2c", 0.25, 0.25, 0.3186], ["Ir", "2a", 0.75, 0.25, 0], ["Si", "2c", 0.25, 0.25, 0.8658]]}}, "notes_on_the_results": {"notes": ["DFT reaches this structure both by itself and after a learned potential has taken the relaxation's first steps. No distortion of lower symmetry was looked for, except any that an order of spins or orbitals brings, so the crystal may be unstable against one.", "The crystal's strongest bonds, judged by their lengths, formed layers before its relaxation, and now form a three-dimensional network. A bond that joins them, K–K, has shortened from 4.39 to 3.90 Å.", "The relaxed crystal is itself among the listed phases, one from Alexandria.", "No lower state came from starting with parallel spins.", "It has no gap, as the valence and conduction bands overlap, by at least 0.59 eV.", "With spin–orbit coupling it has no gap, as the valence and conduction bands overlap by at least 0.75 eV. Without it there is none, as they overlap by at least 0.59 eV. The two overlaps come from different k-points, so a change in them needn't all be the coupling's."]}, "run_times": {"relaxation_and_ground_state": ["The learned potential PET-MAD, first guess at the structure, which DFT may not use (6 atoms): 15 s on 4 vCPUs (AMD EPYC).", "Our DFT code, r²SCAN+rVV10 single point, 6 runs (6 atoms): from 4 s to 12 s (both of those: 216 k-points, spin-polarised, light settings) on 4 vCPUs, summing to 48 s.", "Our DFT code, r²SCAN+rVV10 relaxation, 2 runs (6 atoms, 7 steps): 12 s (294 k-points) and 12 s (100 k-points) on 16 vCPUs (AMD EPYC).", "Our DFT code, r²SCAN+rVV10 relaxation (6 atoms, 100 k-points, 2 steps): 11 s on 4 vCPUs (Intel Xeon Platinum 8259CL).", "Our DFT code, r²SCAN+rVV10 single point with band energies, 4 runs (6 atoms, 300 k-points): from 5 s (bands at 31 k-points) to 14 s (bands at 160 k-points) on 4 vCPUs (Intel Xeon), summing to 38 s.", "Our DFT code, r²SCAN+rVV10 single point with density of states (6 atoms, 128 k-points, 1,024-point k-mesh for the density of states): 6 s on 4 vCPUs (Intel Xeon 6975P-C).", "Our DFT code, r²SCAN+rVV10+SOC single point with density of states (6 atoms, 128 k-points, 1,024-point k-mesh for the density of states): 50 s on 4 vCPUs (Intel Xeon Platinum 8124M).", "Our DFT code, r²SCAN+rVV10+SOC single point with band energies (6 atoms, 128 k-points, bands at 12 k-points): 8 s on 4 vCPUs (AMD EPYC 9R45).", "Together these used 18 vCPU-minutes."]}}